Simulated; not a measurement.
{"formula": "NbV2Ga", "space_group": "P4/mmm", "property": "electric field gradients and quadrupole couplings", "method": {"name": "r²SCAN", "program": "dft", "known_error": "In our tests on 74 crystals, none a known magnet or with a U, 83 quadrupole couplings lay typically 10% from the measured ones, but small ones can be far off, and in four salts with nearly degenerate d orbitals Fe's Mössbauer splittings were mostly 1.6 to 3 times too large."}, "notes": ["The gradients are for atoms at rest. Vzz is the tensor's principal value of largest size. A coupling is the size of eQVzz/h, for the isotope's tabulated quadrupole moment Q (Stone, IAEA, INDC(NDS)-0833, 2021).", "The gradients are those of the magnetic state, whose order, uneven filling of the orbitals or slight distortion can give a site a gradient or an asymmetry that the structure's symmetry forbids. Where it makes a site's atoms differ, the largest is given. An NQR line leaves out the hyperfine field of that order, which would split it.", "The remaining notes are on the crystal's structure and ground state.", "r²SCAN can give a metal moments that are too large, or that the real one lacks, and can choose the wrong order.", "r²SCAN's large moments on V made several metals' volumes over 5% too large in our tests."], "caution": "Some of these results are doubtful; see the notes after them.", "structure": {"cell": {"a": 4.257, "c": 3.351}, "sites": [["Nb", "1a", 0, 0, 0], ["V", "2e", 0, 0.5, 0.5], ["Ga", "1c", 0.5, 0.5, 0]], "relaxed_in": "r²SCAN", "starting_structure": "a calculated one from the Alexandria database"}, "values": {"sites": {"Nb": {"Vzz_1e21_V_per_m2": -6.97, "asymmetry": 0.0, "isotope": "93Nb", "quadrupole_coupling_size_MHz": 53.9, "highest_NQR_line_MHz": 8.99}, "V": {"Vzz_1e21_V_per_m2": 3.8, "asymmetry": 0.68, "isotope": "51V", "quadrupole_coupling_size_MHz": 4.78, "highest_NQR_line_MHz": 0.975}, "Ga": {"Vzz_1e21_V_per_m2": 4.37, "asymmetry": 0.0, "Vzz_axis": "along c", "isotope": "69Ga", "quadrupole_coupling_size_MHz": 18.1, "highest_NQR_line_MHz": 9.03}}}, "ground_state": {"method": "r²SCAN", "program": "dft", "energy_above_hull_meV_per_atom": 30, "magnetic_order": "antiferromagnetic"}, "notes_on_the_results": {"notes": ["By Löwdin's projections, Ga's p orbital along the axis of Vzz holds 0.82 electrons, and the two across it 0.98 each on average. These counts move charge from anions to cations, so they compare only between sites with like neighbours, and to about 0.03 electron. In our tests an imbalance of under 0.2 electron followed the gradient poorly.", "At Nb and V, a coarser mesh of k-points may change the gradient by up to a quarter, or by 0.04 × 10²¹ V/m² where it is small."]}, "run_times": {"this_property": ["r²SCAN single point with electric field gradients, 2 runs (8 atoms, spin-polarised): 17 s (1,536 k-points) and 28 s (3,136 k-points) on 16 vCPUs (AMD EPYC).", "r²SCAN single point (8 atoms, 720 k-points, spin-polarised): 30 s on 4 vCPUs (AMD EPYC).", "Together these used 14 vCPU-minutes."]}}